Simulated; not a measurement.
{"formula": "K2NF7", "space_group": "P-1", "property": "Bader charges", "method": {"name": "r²SCAN, with Bader's analysis of the density", "program": "our DFT code", "known_error": "In our tests on over 100 crystals, our DFT code's and VASP's mean charges of an element differed by 0.01 e in the median, and by about 0.3 e at most, in perchlorates, where our DFT code's match a calculation with all the electrons."}, "notes": ["Sites are numbered by element in the order of the structure's list, and are given only where an element's atoms differ by 0.05 e or more.", "A Bader charge is not an oxidation state: in a salt it's usually smaller, and in an alloy it also counts how the atoms share the space.", "Our own script averages the atoms' charges, and gives any maximum of the density on a bond between two like atoms of a non-metal or metalloid to those atoms.", "The remaining notes are on the crystal's structure and ground state.", "Where the moments lie on non-metals, the gap in r²SCAN can be far narrower than a hybrid functional's.", "r²SCAN can choose the wrong magnetic order, or give one to a crystal that really has none."], "caution": "The crystal's structure or ground state is in some doubt; see the notes after the results.", "structure": {"cell": {"a": 7.167, "b": 7.814, "c": 7.987, "alpha": 77.5, "beta": 63.56, "gamma": 63.04}, "sites": [["K", "2i", 0.114, 0.0241, 0.2491], ["K", "2i", 0.3795, 0.9901, 0.7504], ["N", "2i", 0.2987, 0.5742, 0.2933], ["F", "2i", 0.0665, 0.86, 0.011], ["F", "2i", 0.1781, 0.1416, 0.5044], ["F", "2i", 0.1851, 0.4982, 0.2516], ["F", "2i", 0.2659, 0.5106, 0.4749], ["F", "2i", 0.3206, 0.8612, 0.4956], ["F", "2i", 0.4392, 0.1403, 0.99], ["F", "2i", 0.4755, 0.5467, 0.8033]], "relaxed_in": "r²SCAN", "starting_structure": "a calculated one from the Alexandria database"}, "values": {"mean_charges_e": {"K": 0.91, "N": 0.89, "F": -0.39}, "charges_of_unlike_sites_e": {"F1": -0.45, "F2": -0.45, "F3": -0.3, "F4": -0.3, "F5": -0.45, "F6": -0.45, "F7": -0.3}, "mean_basin_volumes_Å3": {"K": 18.9, "N": 8.9, "F": 16.0}}, "ground_state": {"method": "r²SCAN", "program": "our DFT code", "energy_above_hull_meV_per_atom": 29, "magnetic_order": "ferromagnetic", "kind_of_order_is_decided_in_this_method": false}, "notes_on_the_results": {"notes": ["The basins leave out 11% of the cell, where the density is under 0.001 electrons per bohr³.", "The remaining notes are on the crystal's structure and ground state.", "The magnetic order is undecided, since the lowest states are too close to rank with confidence."]}, "run_times": {"this_property": ["Our DFT code, r²SCAN single point with Bader charges (20 atoms, 180 k-points, spin-polarised): 2.9 min on 16 vCPUs (Intel Xeon)."]}}